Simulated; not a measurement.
{"formula": "LaYCuZn", "space_group": "P4mm", "property": "orbital make-up of the electronic states", "method": {"name": "r²SCAN, with Löwdin's projections of the states", "program": "our DFT code", "known_error": "In our tests on 61 crystals, our DFT code and VASP agreed within 0.05 eV on a centre and 1 point on a share nine times in ten, but another choice of orbitals often changes a share by 10 to 60% of itself, and typically moves a centre by 0.1 eV, or by 0.3 for an early metal's d and 0.7 for a metal's p."}, "notes": ["Our DFT code projects the states on free atoms' orbitals, made orthogonal by Löwdin's method, and our own script averages over energy, so counts and shares are approximate.", "A shell's centre is the mean energy of the middle 80% of its filled states, over all its element's atoms, and its marks are the means around their 10% and 90% points. Its count includes its share of the bonds, so a formally empty shell has one too.", "In our tests against measurement (in arXiv:1505.05245 and arXiv:2007.11150), r²SCAN put the d states of Zn and Cd 1.6 to 3.2 eV too high.", "Energies are from the Fermi level, and states are counted down to −12 eV, or −17 for La 5d, Y 4d and Zn 3d. A shell may have gaps between its marks, so its centre is a mean and needn't be a level. Weight in a distant band can pull a mark far out, and the centre too.", "Densities of states are of both spins, and are converged to about 5%, except beside narrow peaks and in dips. Those at the Fermi level are averaged over about 0.1 eV, so beside a steep edge they take in its tail.", "The rest of the states lies in shells that aren't named, such as most elements' outer s, or in no orbital, as between the atoms. Most metals' empty p shells aren't projected on, so their neighbours' counts and shares take in part of that weight.", "The d shells of La and Y are wide enough to take in part of the neighbours' states, so their weight in the filled states and at the Fermi level can be too high.", "The f shell of La is empty in the free atom, so its count is mixed in from other states, and its weight in the filled states and at the Fermi level depends much on the projection."], "caution": "The crystal's structure or ground state is in some doubt; see the notes after the results.", "structure": {"cell": {"a": 3.58, "c": 7.312}, "sites": [["La", "1a", 0, 0, 0], ["Y", "1a", 0, 0, 0.4842], ["Cu", "1b", 0.5, 0.5, 0.2765], ["Zn", "1b", 0.5, 0.5, 0.7177]], "relaxed_in": "r²SCAN", "starting_structure": "a calculated one from the Alexandria database"}, "values": {"filled_shells": {"La 5d": {"electrons_per_atom": 2.5, "centre_eV": -1.65, "lower_mark_eV": -4.2, "upper_mark_eV": -0.2}, "La 4f": {"electrons_per_atom": 0.2, "centre_eV": -1.13, "lower_mark_eV": -3.5, "upper_mark_eV": -0.1}, "Y 4d": {"electrons_per_atom": 2.4, "centre_eV": -1.91, "lower_mark_eV": -4.3, "upper_mark_eV": -0.3}, "Cu 3d": {"electrons_per_atom": 9.7, "centre_eV": -3.11, "lower_mark_eV": -3.4, "upper_mark_eV": -2.8}, "Zn 3d": {"electrons_per_atom": 9.9, "centre_eV": -7.24, "lower_mark_eV": -7.3, "upper_mark_eV": -7.2}}, "states_at_the_fermi_level_per_eV_per_atom": 0.74, "mean_states_per_eV_per_atom_in_ranges_from_the_fermi_level": {"−1.5 to 0 eV": 0.69, "−0.3 to 0 eV": 0.66, "0 to 0.3 eV": 1.07, "0 to 1.5 eV": 0.87}, "shares_at_the_fermi_level_percent": {"La 5d": 40, "Y 4d": 30, "La 4f": 4, "Cu 3d": 4, "Zn 3d": 1, "the rest": 22}, "states_at_the_fermi_level_per_eV_per_atom_of_its_element": {"La 5d": 1.17, "La 4f": 0.13, "Y 4d": 0.88, "Cu 3d": 0.11, "Zn 3d": 0.015}}, "ground_state": {"method": "r²SCAN", "program": "our DFT code", "energy_above_hull_meV_per_atom": 33, "magnetic_order": "ferromagnetic", "kind_of_order_is_decided_in_this_method": false}, "notes_on_the_results": {"notes": ["Within 1.5 eV of the Fermi level the density of states, per eV and atom and averaged over about 0.1 eV, is highest (1.53) at the upper end of that range. Within 1.5 eV of the Fermi level it is lowest (0.19) at +0.90 eV.", "The remaining notes are on the crystal's structure and ground state.", "The magnetic order is undecided, since the lowest states are too close to rank with confidence. DFT often gives a metal weak moments that the real one lacks, so this one's may not be real."]}, "run_times": {"this_property": ["Our DFT code, r²SCAN single point with density of states (4 atoms, 500 k-points, 2,916-point k-mesh for the density of states, spin-polarised): 86 s on 4 vCPUs (AMD EPYC).", "Our DFT code, r²SCAN single point with density of states (4 atoms, 1,800 k-points, 2,916-point k-mesh for the density of states, spin-polarised): 59 s on 16 vCPUs (AMD EPYC).", "Together these used 21 vCPU-minutes."]}}